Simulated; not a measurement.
{"formula": "GaUI6", "space_group": "C2/m", "property": "refractive index and optical absorption", "method": {"name": "r²SCAN+rVV10 by independent particles, moved to HSE06's gap, without excitons, local fields, phonons or spin–orbit coupling", "program": "dft", "known_error": "We have no test on magnets, and in our tests on 54 other crystals with direct gaps over 1.2 eV, it missed the refractive index measured below the gap by 3% on average."}, "notes": ["Spin–orbit coupling, which is left out, splits a partly filled f shell, and may change the gap and this spectrum markedly.", "The onsets share the error of HSE06's gap. We have no test on such magnets, and in our tests on four magnetic dioxides of actinides HSE06 missed the measured gap by 0.3 eV on average.", "The remaining notes are on the crystal's structure and ground state.", "A partly filled 5f shell has several states in r²SCAN, and a calculation can end in one that is up to 0.1 eV per atom above the lowest, with another gap and another ranking of the magnetic orders.", "The ground state's moments on uranium are the spins alone, without the orbital moments that spin–orbit coupling brings. The real moments on uranium, and their order, may be quite different, or they may vanish.", "r²SCAN puts the filled 5f levels of uranium too high and the empty ones too low, so the real gap may be much wider than r²SCAN's, as it was by 1.5 to 2 eV in our tests of three dioxides.", "r²SCAN+rVV10 can choose the wrong magnetic order, or give one to a crystal that really has none."], "caution": "Some of these results are doubtful; see the notes after them.", "values": {"refractive_index_at_long_wavelengths": 4.73, "electronic_permittivity": 22.4, "refractive_index_at_589_nm": 2.5, "refractive_index_at_589_nm_by_polarisation": {"along b": 2.38, "at 15° from c": 2.56, "at 32° from a": 2.56}, "birefringence_at_long_wavelengths": 3.453, "birefringence_at_589_nm": 0.178, "abbe_number": null, "onset_of_direct_absorption_at_1_per_μm_eV": 0.16, "onset_above_band_gap_eV": 0.08, "onset_of_direct_absorption_at_10_per_μm_eV": 0.45, "direct_absorption_at_589_nm_per_μm": 11, "efficiency_of_an_ideal_solar_cell_0.5_μm_thick_by_direct_absorption_percent": 0.1}, "structure": {"cell": {"a": 7.44, "b": 12.468, "c": 7.414, "beta": 107.44}, "sites": [["Ga", "2a", 0, 0, 0], ["U", "2d", 0, 0.5, 0.5], ["I", "4i", 0.2507, 0, 0.7417], ["I", "8j", 0.2449, 0.3381, 0.7513]], "relaxed_in": "r²SCAN+rVV10", "starting_structure": "a calculated one from the Alexandria database"}, "ground_state": {"method": "r²SCAN+rVV10", "program": "dft", "energy_above_hull_meV_per_atom": 132, "magnetic_order": "antiferromagnetic"}, "notes_on_the_results": {"notes": ["Every transition is moved down by 0.20 eV, which makes the least direct gap 0.11 eV, as in HSE06. The band gap in HSE06 is 0.08 eV, and without phonons nothing is absorbed between the two.", "The transition across r²SCAN+rVV10's least direct gap is weak: its Kane energy 2|p|²/m is 0.30 eV, as a mean over polarisations. No transition at that point up to 3.0 eV higher has a mean Kane energy of 1 eV.", "Some polarisation reaches 1 per μm at 0.13 eV, and at 1.02 eV all of them do, a spread of 0.89 eV. The first polarisation lies at 4° from c and the last nearly perpendicular to the ac plane, 89° apart.", "Up to 7 eV, the mean ε₂, smoothed by 0.1 eV, has 5 peaks, of which the lowest in energy and the most prominent are 18 at 0.5 eV, 3.9 at 2.8 eV, 3.7 at 3.5 eV and 6.8 at 4.6 eV.", "Light of 589 nm lies above the direct gap, so the index there is the real part of a complex one, which we haven't tested and which can change fast with the wavelength. The mean index doesn't rise from 656 nm to 486, where it is 2.46 and 2.30, so it has no Abbe number.", "Sunlight (AM1.5G) offers 69.0 mA/cm² above the band gap of 0.08 eV, of which a film 500 nm thick on a mirror, with no reflection at its front, absorbs 68.6. With only the radiative loss of a perfect absorber with that gap, a film's efficiency would be 0.1%.", "In a magnet one shift for all transitions is crude, and those within an ion's own shell, which colour many such crystals, are missing. Local fields would lower the index and the absorption most for light polarised perpendicular to its layers. In our tests on four layered semiconductors, that index less the one within the layers was 0.2 to 0.6 too high, so a large birefringence may be half the real one, and a small one many times too small or of the wrong sign. With uranium, spin–orbit coupling could lower the edge by anything from almost nothing to about 1.2 eV, and no value from this spectrum is corrected for that. If p, d or f levels of uranium and I form a band edge, spin–orbit coupling mixes them, which can brighten a weak or forbidden transition, though not one that parity forbids, and can shrink the spread between polarisations. r²SCAN+rVV10 misplaces the f levels of uranium, so the transitions from or to them are unreliable.", "Where absorption is strong near so narrow a direct gap, a small error in that gap changes the index greatly, even at long wavelengths. So the index, the permittivity and any birefringence may be far off."]}, "run_times": {"this_property": ["HSE06 single point with band energies, 11 runs (16 atoms, 12 k-points, spin-polarised): from 64 min (bands at 15 k-points) to 99 min (bands at 9 k-points) on 32 vCPUs (Intel Xeon), summing to 13 h.", "PBEsol+U single point, 2 runs (16 atoms, 4 k-points, spin-polarised): 51 s to 10 min each on 4 vCPUs (Intel Xeon).", "PBEsol+U search for the lowest filling of the orbitals (16 atoms, 4 k-points, spin-polarised, light settings): 11 min on 4 vCPUs (Intel Xeon).", "r²SCAN+rVV10 single point with independent-particle optics, 2 runs (16 atoms, 90 k-points, spin-polarised): 2.1 min (1 k-point for the optics, 47 empty bands) and 74 min (133 empty bands, k·p interpolation between the k-points) on 16 vCPUs.", "Together these used 447 vCPU-hours."]}}